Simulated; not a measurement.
{"formula": "Tl2TeF", "space_group": "C2/m", "property": "refractive index and optical absorption", "method": {"name": "r²SCAN+rVV10 by independent particles, moved to HSE06's gap, without excitons, local fields, phonons or spin–orbit coupling", "program": "dft", "known_error": "In our tests on 54 crystals with direct gaps over 1.2 eV, it missed the refractive index measured below the gap by 3% on average, while Abbe numbers were about a quarter too high, and absorption near the edge was often only half the measured."}, "notes": ["Local fields would lower the index and the absorption most for light polarised perpendicular to its layers. In our tests on four layered semiconductors, that index less the one within the layers was 0.2 to 0.6 too high, so a large birefringence may be half the real one, and a small one many times too small or of the wrong sign.", "The onsets share the error of HSE06's gap. In our tests on 150 semiconductors to which it gave 1 to 4 eV, HSE06 missed the measured gap by 0.3 eV on average, and was up to about 1 eV too narrow in ionic ones.", "In our tests on five halides of Tl or Pb, HSE06's gap with the coupling was 0.4 to 1.0 eV narrower than the measured one.", "Coordinates of k are in the reciprocal axes of the conventional cell.", "The remaining notes are on the crystal's structure and ground state.", "Without spin–orbit coupling, a narrow gap in r²SCAN+rVV10 of a compound of Sb, Te, Hg or Tl can be too wide as well as too narrow.", "With spin–orbit coupling a gap in r²SCAN+rVV10 is usually too narrow, so it needn't be nearer the real one than the gap without."], "caution": "Some of these results are doubtful; see the notes after them.", "structure": {"cell": {"a": 16.373, "b": 4.95, "c": 5.705, "beta": 91.12}, "sites": [["Tl", "4i", 0.078, 0, 0.2137], ["Tl", "4i", 0.2283, 0, 0.7612], ["Te", "4i", 0.4208, 0, 0.4038], ["F", "4i", 0.2296, 0, 0.3319]], "relaxed_in": "r²SCAN+rVV10", "starting_structure": "a calculated one from the Alexandria database"}, "values": {"refractive_index_at_long_wavelengths": 2.84, "electronic_permittivity": 8.04, "refractive_index_at_589_nm": 3.43, "refractive_index_at_589_nm_by_polarisation": {"at 36° from c": 3.09, "at 37° from a": 3.5, "along b": 3.7}, "birefringence_at_long_wavelengths": 0.193, "birefringence_at_589_nm": 0.609, "abbe_number": null, "onset_of_direct_absorption_at_1_per_μm_eV": 1.86, "onset_above_band_gap_eV": 0.39, "onset_of_direct_absorption_at_10_per_μm_eV": 2.01, "direct_absorption_at_589_nm_per_μm": 11, "efficiency_of_an_ideal_solar_cell_0.5_μm_thick_by_direct_absorption_percent": 19.1}, "ground_state": {"method": "r²SCAN+rVV10", "program": "dft", "energy_above_hull_meV_per_atom": 59, "magnetic_order": "none"}, "notes_on_the_results": {"notes": ["Every transition is moved up by 0.36 eV, which makes the least direct gap 1.86 eV, as in HSE06. The band gap in HSE06 is 1.46 eV, and without phonons nothing is absorbed between the two.", "The transition across r²SCAN+rVV10's least direct gap, at a point near k = (0.88, 0, −0.44), is allowed: its Kane energy 2|p|²/m is 1.44 eV, as a mean over polarisations.", "The polarisations' onsets lie close together: their spread, from where one reaches 1 per μm to where all do, is 0.03 eV.", "Up to 9 eV, the mean ε₂, smoothed by 0.1 eV, has peaks of 5.0 at 2.5 eV and 15 at 4.2 eV.", "Light of 589 nm lies above the direct gap, so the index there is the real part of a complex one, which we haven't tested and which can change fast with the wavelength. The mean index doesn't rise from 656 nm to 486, where it is 3.64 and 3.22, so it has no Abbe number.", "Sunlight (AM1.5G) offers 30.3 mA/cm² above the band gap of 1.46 eV, of which a film 500 nm thick on a mirror, with no reflection at its front, absorbs 18.0 by direct transitions. With only the radiative loss of a perfect absorber with that gap, a film's efficiency would be 19.1%. With so indirect a gap a real film also absorbs with a phonon's help, as silicon does, and could be far more efficient.", "Spin–orbit coupling, which is left out, narrows the least direct gap by 0.28 eV, and may move the onsets by as much.", "The remaining notes are on the crystal's structure and ground state.", "The crystal's relaxation began in space group P-1 with 8 atoms in the primitive cell, and ended within 0.03 Å of the higher symmetry of space group C2/m."]}, "run_times": {"this_property": ["HSE06 single point with band energies (8 atoms, 72 k-points, bands at 11 k-points): 39 s on 16 vCPUs (Intel Xeon).", "r²SCAN+rVV10 single point with independent-particle optics, 2 runs (8 atoms, 72 k-points): 31 s (1 k-point for the optics, 14 empty bands) and 12 min (42 empty bands, k·p interpolation between the k-points) on 4 vCPUs (Intel Xeon).", "Together these used 62 vCPU-minutes."]}}